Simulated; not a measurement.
{"formula": "Cu2Ge3O8", "space_group": "C2/m", "property": "relaxed structure and formation energy", "method": {"name": "r²SCAN", "program": "dft", "known_error": "On oxides and halides in our tests, it missed measured formation enthalpies by 0.07 eV per atom and volumes by 1% on average. Its competing phases and elements may have used any of our builds. Put on one zero, their energies agreed within 0.13 meV per atom in nine of ten, but about one magnetic run in fifty ended in another state."}, "notes": ["A learned potential took the relaxation's first steps, and DFT finished it. No distortion of lower symmetry was looked for, except any that an order of spins or orbitals brings, so the crystal may be unstable against one.", "The hull is built from a list of measured and predicted phases of these elements, in the same method. Most of those were relaxed by a learned potential and then loosely by DFT, which in a few left the potential's cell as it was.", "In our tests the cohesive energies of 22 transition metals missed by 0.4 eV per atom on average, and a compound carries its elements' errors in proportion.", "A label such as Ge1 counts that element's sites, in the structure's order.", "The formation energy is relative to fcc Cu, diamond Ge and O₂ molecules.", "Our list of phases has no other structure of this formula, so none was compared.", "Its gap is called direct or indirect in the zone of the magnetic cell, which is twice as large as the crystal's primitive cell and folds its bands.", "r²SCAN can choose the wrong magnetic order, or give one to a crystal that really has none."], "caution": "Some of these results are doubtful; see the notes after them.", "structure": {"cell": {"a": 9.783, "b": 5.63, "c": 4.956, "beta": 101.15}, "sites": [["Cu", "4i", 0.2806, 0, 0.9314], ["Ge", "2a", 0, 0, 0], ["Ge", "4h", 0, 0.2616, 0.5], ["O", "4i", 0.0962, 0, 0.3633], ["O", "4i", 0.3954, 0, 0.6084], ["O", "8j", 0.1169, 0.2269, 0.868]], "relaxed_in": "r²SCAN", "before_relaxation": {"source": "a calculated one from the Alexandria database", "space_group": "C2/m", "cell": {"a": 9.934, "b": 5.704, "c": 5.047, "beta": 101.18}, "sites": [["Cu", "4i", 0.2804, 0, 0.9322], ["Ge", "2a", 0, 0, 0], ["Ge", "4h", 0, 0.262, 0.5], ["O", "4i", 0.0958, 0, 0.3626], ["O", "4i", 0.3958, 0, 0.609], ["O", "8j", 0.1172, 0.2269, 0.8681]]}}, "values": {"formation_energy_eV_per_atom": -1.415, "energy_above_hull_meV_per_atom": 81, "cohesive_energy_eV_per_atom": 4.66, "band_gap_eV": 1.03, "gap_is_direct": false, "least_direct_gap_eV": 1.06, "density_g_per_cm3": 5.87, "volume_Å3_per_atom": 10.3, "magnetic_order": "antiferromagnetic", "kind_of_order_is_decided_in_this_method": true, "net_moment_μB_per_formula_unit": 0.0, "dimensions_of_bonding": 3, "is_polar": false, "nearest_neighbours_Å": {"Ge–O": 1.83, "Cu–O": 1.99}, "neighbours": {"Cu": "5 O (2 at 1.99, 2 at 2.02 and 1 at 2.13 Å) [distorted CuO₅ square pyramid]", "Ge1": "6 O (2 at 1.86 and 4 at 1.91 Å) [GeO₆ octahedron, angles 84 to 96°]", "Ge2": "6 O (2 at 1.83, 2 at 1.94 and 2 at 1.97 Å) [GeO₆ octahedron, angles 80 to 97°]", "O1": "3 Ge (1 at 1.86 and 2 at 1.94 Å)", "O2": "2 Ge at 1.83 Å (94° apart) and 1 Cu at 2.13 Å", "O3": "2 Ge at 1.91 and 1.97 Å and 2 Cu at 1.99 and 2.02 Å"}, "shortest_distances_of_other_pairs_Å": {"Ge–Ge": 2.68, "Cu–Ge": 2.83, "Cu–Cu": 2.98}, "lowest_mixture_of_other_formulas": [{"formula": "GeO2", "space_group": "P4_2/mnm", "share_of_atoms": 0.692, "formation_energy_eV_per_atom": -1.818, "structure_is_from": "the Materials Project"}, {"formula": "CuO", "space_group": "C2/c", "share_of_atoms": 0.308, "formation_energy_eV_per_atom": -0.771, "structure_is_from": "the Materials Project"}], "energy_above_that_mixture_meV_per_atom": 81}, "notes_on_the_results": {"notes": ["Through its 5 O, Cu shares edges with 2 Cu and 1 Ge, and corners with 8 Ge. Through its 6 O, Ge1 shares edges with 2 Cu and 4 Ge, and corners with 4 Cu. Through its 6 O, Ge2 shares edges with 4 Ge, and corners with 6 Cu.", "Without a U, the gap in r²SCAN of a compound with moments on an open d shell can be several times too narrow."]}, "run_times": {"relaxation_and_ground_state": ["The learned potential PET-MAD, first guess at the structure, which DFT may not use (13 atoms): 13 s on 4 vCPUs (AMD EPYC).", "r²SCAN single point, 7 runs (13 atoms): from 8 s (64 k-points, spin-polarised) to 20 s (144 k-points, spin-polarised, light settings) on 4 vCPUs, summing to 95 s.", "r²SCAN single point, 14 runs (spin-polarised): from 7 s (26 atoms, 72 k-points, light settings) to 32 s (26 atoms, 168 k-points) on 16 vCPUs, summing to 2.8 min.", "r²SCAN relaxation, 2 runs (spin-polarised): 12 s (13 atoms, 135 k-points, 7 steps) and 14 s (26 atoms, 32 k-points, 5 steps) on 16 vCPUs (AMD EPYC).", "r²SCAN single point with band energies, 2 runs (26 atoms, 168 k-points, spin-polarised): 39 s (bands at 29 k-points) and 59 s (bands at 154 k-points) on 16 vCPUs (AMD EPYC).", "Together these used 85 vCPU-minutes."]}}